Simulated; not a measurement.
{"formula": "EuCuScSeS2", "space_group": "Cmcm", "property": "magnetocrystalline anisotropy and orbital moments", "method": {"name": "r²SCAN with spin–orbit coupling, by second variation with a local stand-in for r²SCAN's exchange–correlation kernel in the spins' response", "program": "dft", "known_error": "On insulators of Gd and Eu in our tests, the results that passed our checks missed the measured anisotropy by up to 0.4 meV for each such atom."}, "notes": ["These values belong to the calculated collinear order, which may well not be the real one, and another order would have others.", "The finest k-mesh has 648 points, with 141 empty bands and a smearing of 0.05 eV.", "The remaining notes are on the crystal's structure and ground state.", "r²SCAN can make the volume of a compound of divalent Eu 5% too small.", "r²SCAN puts europium's filled 4f states too high, so the real gap may be much wider than r²SCAN's.", "r²SCAN can choose the wrong magnetic order, or give one to a crystal that really has none."], "caution": "Some of these results are doubtful; see the notes after them.", "structure": {"cell": {"a": 3.843, "b": 12.97, "c": 10.007}, "sites": [["Eu", "4c", 0, 0.2352, 0.25], ["Cu", "4c", 0, 0.5278, 0.25], ["Sc", "4a", 0, 0, 0], ["Se", "4c", 0, 0.9145, 0.25], ["S", "8f", 0, 0.3703, 0.5641]], "relaxed_in": "r²SCAN", "starting_structure": "a calculated one from the Open Quantum Materials Database"}, "values": {"anisotropy_constant_MJ_per_m3": null}, "ground_state": {"method": "r²SCAN", "program": "dft", "energy_above_hull_meV_per_atom": 22, "magnetic_order": "ferromagnetic", "kind_of_order_is_decided_in_this_method": false}, "notes_on_the_results": {"notes": ["None of the figures below is given as a value, since in r²SCAN Eu's f shell has an orbital moment of 0.18 μB against its spin, so it isn't just half filled, and semilocal functionals misjudge f levels that lie so near the Fermi level.", "Spin–orbit coupling is added to the collinear state by second variation. In r²SCAN the spin moments within atomic spheres are Eu 6.83, Sc 0.04 μB. The net spin moment gives μ₀M = 0.65 T. Without spin–orbit coupling, and on a rough k-mesh, the gap is about 0.1 eV.", "The easiest direction comes out as c. Spins along b cost 0.76 meV per magnetic atom more, and along a, the hardest, 2.55. The barrier between the first two is K = 0.97 MJ/m³, to within about 0.23 from the k-points and their smearing.", "Orbital moments within atomic spheres, in second variation, with the spins along c and then along b, and positive where parallel to the atom's spin: Eu −0.183 and −0.175; Sc 0.008 and 0.005 μB.", "Nor is the anisotropy settled, since in the self-consistent runs with spin–orbit coupling it has next to no gap.", "The remaining notes are on the crystal's structure and ground state.", "The magnetic order is undecided, since the lowest states are too close to rank with confidence."]}, "run_times": {"this_property": ["r²SCAN single point with force-theorem magnetic anisotropy (12 atoms, 81 k-points, spin-polarised): 3.1 min on 4 vCPUs (Intel Xeon).", "r²SCAN single point with force-theorem magnetic anisotropy (12 atoms, 81 k-points, 648-point k-mesh for the non-self-consistent bands, spin-polarised): 2.2 min on 16 vCPUs (Intel Xeon).", "pymatgen, Ewald sums of magnetic dipoles: 1 s on 4 vCPUs (AMD EPYC).", "r²SCAN+SOC single point (12 atoms, 648 k-points): 5.0 min on 16 vCPUs (AMD EPYC).", "Together these used 2.1 vCPU-hours."]}}